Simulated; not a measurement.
{"material": "amorphous SiO₂/largely crystalline HfO₂ with an oxide layer of 50% V and 50% Y", "family": "dipole layers between amorphous silica and largely crystalline hafnia", "design": {"dopant": "V", "codopant": "Y", "share": 50}, "added_cations_1e14_per_cm2": {"V": 3.63, "Y": 3.63}, "method": "Learned potentials made this structure. NEP89 quenched the two films, and PET-MAD relaxed them, and then, with every mass set to 25 u, melted the middle of the stack at 5000 K, held it at 3200 K for 4.5 ps, cooled it to 1400 K in 9 ps and then to 100 K, and relaxed it. r²SCAN at 500 eV (PAW, Γ point, dipole correction) then relaxed it for up to 12 steps, towards 0.12 eV/Å. Atoms tagged 0 stayed where the potentials put them, and those tagged 2 moved as one body. The undoped stacks' and crystalline oxides' values were calculated beforehand in the DFT code, with the same PAW files. A threshold shift is the vacuum step of a blank, which is the same stack with a layer of HfO₂, less this stack's.", "check_against_measurements": "This method missed its check: for six elements, differences between mean shifts were 0.32 V off, where 0.25 was allowed and predicting no change gives 0.44. That supports a large change's direction, and not its size. The other quantities are unchecked. No measured shift was compared for V. Measured with Y alone, in other stacks: −0.14 V for 0.1 nm of its oxide, and −0.22 V for 0.7 nm (Zheng et al., IEEE Transactions on Electron Devices, 2022).", "limits": "There is no silicon channel, gate metal or fixed charge, and the layer was put at the interface by hand. The potentials have no explicit long-range electrostatics. PET-MAD's energies favour large dipoles more than r²SCAN's do, so it probably exaggerates differences between layers. The slab's free faces can set its gap. The melt's height is fixed by an assumed volume for each oxide, which the added thickness mostly repeats.", "note": "This is one small glass. Its step scatters from glass to glass by 0.6 to 1.2 V, depending on the layer, so only the mean of many is a prediction. A state's shares are as the DFT code divides it among the atoms, and another division would give other shares.", "zero_of_the_shifts": "The blank only adds HfO₂ to HfO₂, which should shift nothing, yet its vacuum step lies 0.26 ± 0.05 V from that of the stack with no layer, for an unknown cause. So the zero of these shifts is unsure by about that much, and those from the blank were mostly more negative than the measured ones. This layer's mean shift is negative from the blank and positive from the stack with no layer, so the calculation doesn't show which way it moves a threshold.", "threshold_shift_of_all_cells_V": {"mean": -0.261, "standard_error": 0.068, "cells": 127, "mean_from_the_stack_with_no_layer": 0.007}, "r2SCAN": {"vacuum_step_hafnia_less_silica_eV": 0.149, "slab_gap_eV": 2.006, "highest_filled_state_shares": {"O": 0.95, "Si": 0.0, "Hf": 0.05, "V": 0.0, "Y": 0.0}, "lowest_empty_state_shares": {"O": 0.29, "Si": 0.01, "Hf": 0.02, "V": 0.67, "Y": 0.01}, "threshold_shift_V": -1.642, "largest_force_left_eV_per_angstrom": 0.076, "dopants": {"V": {"effective_coordination_number": 3.84, "oxygen_bond_angstrom": 1.704, "share_of_its_oxygens_on_Si": 0.19, "share_of_its_oxygens_on_Hf": 0.5}, "Y": {"effective_coordination_number": 4.44, "oxygen_bond_angstrom": 2.212, "share_of_its_oxygens_on_Si": 0.24, "share_of_its_oxygens_on_Hf": 0.47}}, "Si_O_Si_bridges": 45, "oxygens_on_one_Si": 6, "O_O_bonds": 0}, "HSE06_on_that_structure": {"vacuum_step_hafnia_less_silica_eV": 0.115, "slab_gap_eV": 3.237}, "structure_from_the_learned_potentials": {"cell_angstrom": [10.5, 10.5, 30.0], "elements": "O Si Si O O Si Si O O Si O O Si O O O O O Si O O O O O O O O O Si O O Si O O O Si Si O O O Si O O O Si O O Si O O Si Si Si O Si O O O O Si O O Si Si Si O Si Si O O O O Hf Hf O Hf Hf O O O Hf Hf O O O O O O O O O O Hf O O O Hf Hf Hf O O O O O O Hf O Hf O O O O O O O O O Hf Hf Hf O O O Hf O O O Hf O O Hf Hf Hf O O Hf O O Hf O O Hf O Hf O V V Y O O O O Y O Y V O O O O O O O O Y O V O", "tags": "100010111110100100110000101010101110111100001000010111000110101000100110121112112212122212122221121221112221121211222221211111121211212222111122111111111111111111111111", "positions_angstrom": [[10.288, 0.041, 10.226], [2.773, 7.508, 6.275], [5.548, 6.995, 7.079], [3.584, 1.217, 8.02], [2.521, 2.236, 10.195], [3.217, 6.475, 8.785], [10.333, 5.086, 10.788], [2.967, 3.286, 12.611], [3.837, 10.37, 10.186], [4.314, 10.14, 11.721], [8.189, 2.465, 9.534], [2.497, 7.604, 7.874], [3.572, 2.053, 13.452], [8.548, 8.969, 6.117], [0.393, 4.509, 6.854], [0.219, 9.056, 12.423], [6.854, 7.806, 7.591], [10.115, 5.268, 9.216], [3.75, 1.352, 9.583], [6.942, 8.089, 11.141], [9.142, 8.653, 8.687], [6.147, 5.694, 6.317], [2.276, 0.732, 5.888], [8.913, 0.657, 7.654], [1.306, 4.468, 11.025], [10.33, 0.14, 5.51], [10.45, 1.147, 12.775], [8.212, 4.478, 7.561], [9.995, 10.423, 11.861], [4.796, 1.503, 5.738], [9.139, 4.151, 11.37], [2.027, 4.667, 6.807], [3.189, 6.847, 10.335], [8.424, 10.121, 12.082], [5.125, 2.155, 10.0], [0.05, 9.358, 9.108], [5.32, 3.747, 9.748], [3.494, 0.701, 12.604], [5.88, 10.364, 11.917], [1.914, 7.116, 12.468], [6.69, 4.342, 7.018], [7.545, 0.778, 5.394], [4.416, 7.71, 6.123], [2.776, 3.269, 6.398], [7.17, 9.679, 11.17], [5.593, 3.934, 8.16], [2.401, 5.958, 5.839], [9.656, 5.201, 7.669], [9.346, 6.672, 7.058], [7.437, 2.28, 12.097], [8.824, 0.057, 6.122], [2.661, 3.606, 11.049], [0.658, 7.752, 11.607], [0.846, 8.234, 10.044], [1.202, 10.078, 6.215], [2.55, 5.073, 8.295], [4.798, 6.534, 8.439], [10.116, 6.492, 11.555], [3.985, 4.38, 10.423], [6.364, 1.635, 6.151], [6.624, 4.314, 10.609], [6.475, 1.238, 7.733], [7.893, 3.257, 10.902], [3.366, 1.736, 6.504], [7.773, 1.135, 8.716], [0.888, 9.844, 7.805], [3.44, 7.165, 11.893], [8.456, 7.984, 7.383], [6.737, 3.186, 5.906], [4.506, 6.324, 12.739], [7.35, 10.462, 9.746], [1.851, 8.677, 5.622], [4.505, 3.652, 20.46], [4.526, 2.225, 24.18], [2.319, 7.097, 17.237], [9.911, 0.78, 18.035], [1.034, 8.698, 20.481], [2.775, 1.077, 24.605], [2.593, 1.737, 14.737], [9.782, 9.714, 21.008], [2.773, 10.143, 23.077], [6.278, 10.141, 23.076], [5.099, 2.279, 13.923], [4.525, 3.478, 22.599], [6.264, 9.748, 20.964], [6.278, 8.768, 24.546], [9.776, 8.767, 24.557], [8.036, 8.73, 22.594], [6.013, 3.004, 16.916], [2.773, 6.329, 24.606], [8.347, 4.184, 18.65], [4.526, 0.754, 22.79], [9.773, 4.887, 23.082], [8.025, 6.006, 22.786], [6.276, 1.076, 24.604], [2.684, 10.054, 20.96], [8.059, 5.229, 20.216], [4.525, 7.476, 24.177], [6.383, 7.69, 17.641], [1.017, 8.73, 22.594], [8.028, 3.48, 22.597], [10.456, 10.346, 16.305], [6.36, 5.582, 17.41], [1.264, 4.643, 18.783], [1.024, 0.757, 22.788], [2.772, 4.889, 23.084], [4.524, 6.003, 22.791], [2.459, 6.191, 19.02], [6.228, 4.747, 20.909], [6.277, 3.518, 24.552], [4.912, 0.588, 16.329], [8.028, 0.757, 22.785], [9.967, 2.433, 16.684], [0.552, 7.214, 19.281], [1.024, 3.478, 22.601], [2.771, 8.769, 24.545], [6.275, 6.328, 24.604], [8.028, 2.224, 24.179], [6.275, 4.89, 23.081], [8.18, 3.325, 16.895], [4.526, 8.728, 22.594], [2.825, 2.42, 20.451], [2.796, 7.607, 20.475], [5.952, 0.928, 18.112], [9.18, 9.487, 18.563], [1.187, 9.84, 18.787], [2.453, 1.223, 17.321], [8.027, 7.476, 24.177], [7.821, 7.156, 19.726], [9.771, 3.516, 24.555], [8.028, 9.064, 20.185], [2.481, 0.817, 19.347], [1.022, 7.477, 24.178], [2.764, 4.859, 20.922], [9.772, 6.324, 24.606], [9.776, 10.138, 23.079], [9.775, 1.073, 24.606], [1.023, 6.004, 22.79], [4.466, 8.876, 20.342], [7.9, 2.257, 14.874], [4.102, 4.645, 18.625], [1.034, 3.603, 20.376], [2.775, 3.518, 24.556], [1.024, 2.223, 24.183], [2.774, 9.505, 15.606], [3.262, 0.543, 16.01], [6.806, 2.754, 13.687], [0.16, 8.237, 17.282], [9.848, 4.74, 20.97], [0.503, 1.836, 19.442], [8.746, 4.883, 15.734], [4.242, 10.365, 18.947], [0.134, 1.412, 14.888], [7.943, 1.428, 17.96], [6.682, 6.367, 12.378], [5.106, 4.506, 17.166], [10.479, 7.056, 15.322], [6.687, 9.537, 18.442], [6.814, 4.379, 13.596], [3.873, 8.691, 12.17], [8.364, 7.46, 16.793], [4.178, 5.055, 15.894], [5.434, 2.208, 19.51], [4.957, 7.453, 19.067], [3.45, 7.232, 15.45], [7.952, 6.962, 13.993], [8.867, 6.565, 15.378], [5.282, 7.901, 16.096]]}, "structure_after_r2SCAN": {"cell_angstrom": [10.5, 10.5, 30.0], "elements": "O Si Si O O Si Si O O Si O O Si O O O O O Si O O O O O O O O O Si O O Si O O O Si Si O O O Si O O O Si O O Si O O Si Si Si O Si O O O O Si O O Si Si Si O Si Si O O O O Hf Hf O Hf Hf O O O Hf Hf O O O O O O O O O O Hf O O O Hf Hf Hf O O O O O O Hf O Hf O O O O O O O O O Hf Hf Hf O O O Hf O O O Hf O O Hf Hf Hf O O Hf O O Hf O O Hf O Hf O V V Y O O O O Y O Y V O O O O O O O O Y O V O", "tags": "100010111110100100110000101010101110111100001000010111000110101000100110121112112212122212122221121221112221121211222221211111121211212222111122111111111111111111111111", "positions_angstrom": [[10.273, 0.042, 10.214], [2.773, 7.508, 6.275], [5.548, 6.995, 7.079], [3.584, 1.217, 8.02], [2.521, 2.271, 10.172], [3.217, 6.475, 8.785], [10.332, 5.088, 10.786], [2.97, 3.348, 12.58], [3.823, 10.378, 10.165], [4.281, 10.16, 11.707], [8.21, 2.465, 9.511], [2.497, 7.604, 7.874], [3.556, 2.102, 13.412], [8.548, 8.969, 6.117], [0.393, 4.509, 6.854], [0.192, 9.067, 12.411], [6.854, 7.806, 7.591], [10.115, 5.268, 9.216], [3.745, 1.365, 9.582], [6.874, 8.089, 11.053], [9.142, 8.653, 8.687], [6.147, 5.694, 6.317], [2.276, 0.732, 5.888], [8.913, 0.657, 7.654], [1.322, 4.512, 10.998], [10.33, 0.14, 5.51], [10.389, 1.168, 12.743], [8.212, 4.478, 7.561], [9.959, 10.426, 11.851], [4.796, 1.503, 5.738], [9.173, 4.113, 11.362], [2.027, 4.667, 6.807], [3.183, 6.863, 10.328], [8.397, 10.073, 12.046], [5.121, 2.16, 10.004], [0.05, 9.358, 9.108], [5.332, 3.748, 9.747], [3.477, 0.759, 12.549], [5.85, 10.351, 11.904], [1.874, 7.123, 12.45], [6.69, 4.342, 7.018], [7.545, 0.778, 5.394], [4.416, 7.71, 6.123], [2.776, 3.269, 6.398], [7.131, 9.67, 11.141], [5.593, 3.934, 8.16], [2.401, 5.958, 5.839], [9.656, 5.201, 7.669], [9.346, 6.672, 7.058], [7.434, 2.258, 12.057], [8.824, 0.057, 6.122], [2.669, 3.644, 11.02], [0.621, 7.761, 11.601], [0.837, 8.23, 10.038], [1.202, 10.078, 6.215], [2.55, 5.073, 8.295], [4.798, 6.534, 8.439], [10.089, 6.493, 11.542], [4.002, 4.406, 10.398], [6.364, 1.635, 6.151], [6.65, 4.308, 10.575], [6.475, 1.238, 7.733], [7.909, 3.249, 10.886], [3.366, 1.736, 6.504], [7.773, 1.135, 8.716], [0.888, 9.844, 7.805], [3.398, 7.199, 11.888], [8.456, 7.984, 7.383], [6.737, 3.186, 5.906], [4.455, 6.368, 12.742], [7.327, 10.47, 9.731], [1.851, 8.677, 5.622], [4.387, 3.761, 20.357], [4.398, 2.338, 24.06], [2.229, 7.179, 17.133], [9.814, 0.824, 17.965], [0.911, 8.796, 20.37], [2.647, 1.19, 24.484], [2.564, 1.796, 14.674], [9.664, 9.842, 20.877], [2.645, 10.256, 22.956], [6.15, 10.254, 22.955], [5.084, 2.323, 13.866], [4.398, 3.591, 22.478], [6.135, 9.872, 20.84], [6.15, 8.882, 24.425], [9.648, 8.881, 24.436], [7.909, 8.843, 22.473], [5.934, 3.098, 16.83], [2.646, 6.443, 24.485], [8.216, 4.318, 18.557], [4.398, 0.867, 22.669], [9.645, 5.001, 22.961], [7.897, 6.119, 22.665], [6.149, 1.19, 24.483], [2.554, 10.158, 20.839], [7.939, 5.336, 20.148], [4.397, 7.589, 24.057], [6.295, 7.792, 17.561], [0.89, 8.843, 22.473], [7.9, 3.593, 22.476], [10.374, 10.404, 16.218], [6.259, 5.694, 17.317], [1.149, 4.718, 18.659], [0.897, 0.87, 22.668], [2.644, 5.002, 22.963], [4.396, 6.116, 22.67], [2.334, 6.272, 18.924], [6.093, 4.868, 20.795], [6.149, 3.631, 24.431], [4.855, 0.667, 16.259], [7.9, 0.87, 22.664], [9.884, 2.493, 16.624], [0.445, 7.302, 19.17], [0.896, 3.592, 22.481], [2.643, 8.882, 24.424], [6.148, 6.441, 24.483], [7.9, 2.337, 24.058], [6.148, 5.003, 22.96], [8.101, 3.388, 16.855], [4.399, 8.842, 22.473], [2.712, 2.531, 20.317], [2.677, 7.719, 20.347], [5.862, 1.025, 18.062], [9.064, 9.524, 18.437], [1.06, 9.942, 18.676], [2.334, 1.322, 17.207], [7.899, 7.589, 24.056], [7.706, 7.258, 19.645], [9.643, 3.629, 24.434], [7.907, 9.17, 20.088], [2.363, 0.92, 19.243], [0.894, 7.59, 24.057], [2.64, 4.974, 20.794], [9.644, 6.437, 24.485], [9.648, 10.251, 22.958], [9.647, 1.186, 24.486], [0.895, 6.118, 22.669], [4.346, 8.976, 20.233], [7.832, 2.294, 14.832], [4.001, 4.741, 18.497], [0.913, 3.695, 20.262], [2.647, 3.632, 24.436], [0.897, 2.336, 24.063], [2.709, 9.575, 15.522], [3.207, 0.598, 15.96], [6.783, 2.782, 13.627], [0.07, 8.308, 17.182], [9.738, 4.842, 20.853], [0.391, 1.924, 19.346], [8.623, 4.936, 15.635], [4.128, 10.472, 18.837], [0.12, 1.483, 14.865], [7.855, 1.524, 17.926], [6.622, 6.419, 12.368], [5.025, 4.602, 17.063], [10.402, 7.067, 15.246], [6.591, 9.637, 18.345], [6.807, 4.408, 13.492], [3.79, 8.732, 12.177], [8.279, 7.522, 16.694], [4.133, 5.151, 15.765], [5.342, 2.314, 19.442], [4.86, 7.56, 18.96], [3.378, 7.307, 15.369], [7.894, 7.062, 13.912], [8.786, 6.615, 15.305], [5.208, 8.0, 16.005]]}, "run_times": ["melt and quench of 2 cells with the learned potential PET-MAD, 64 runs (168 atoms): 2,280 to 5,525 s each on 4 vCPUs (AMD EPYC, Intel Xeon).", "r²SCAN relaxation, 128 runs (168 atoms): 89 to 735 s each on 16 vCPUs (AMD EPYC, Intel Xeon).", "HSE06 single point, 4 runs (168 atoms): 454 to 712 s each on 16 vCPUs (AMD EPYC)."]}